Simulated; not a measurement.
{"material": "amorphous SiZrO₄ on monolayer MoTe₂", "family": "amorphous insulators on monolayer channels", "design": {"channel": "MoTe2", "host": "Zr", "guest": "Si", "share": 0.5, "nitrogen": 0}, "what": "one periodic stack of amorphous SiZrO₄ and monolayer MoTe₂, with two interfaces", "formula": "Mo12Zr24H8O100Si24Te24", "method": "A stack is periodic, with one perfect trigonal prismatic sheet of 12 formula units between the two faces of a film of the insulator. The film was melted and quenched alone by the learned potential PET-MAD, with every mass set to 25 u, and four hydrogens on each face, which extra anions balance (two H₂O in an oxide). Restraints kept it within 21 Å, the anions apart, and each hydrogen on an anion near its face. That potential, with D3's dispersion, laid the sheet on the film and set the stack's height. Then r²SCAN+rVV10 relaxed its atoms for up to about eight steps at Γ, and r²SCAN at one other k-point lined up the sheet and the film's middle by the potentials at their atoms. The insulator's edges are medians over 6 cells of the glass alone, which PET-MAD quenched and r²SCAN relaxed. They are from PBE0 with 1/ε∞ of exact exchange, in one snapshot of PET-MAD's zero-point and 300 K vibrations. The sheet is cut from the 2H crystal, as r²SCAN+rVV10 relaxes that. Its edges are the free sheet's in HSE06, each moved as spin–orbit coupling moves r²SCAN's. The code is our DFT code, but for the crystal, the spin–orbit shifts and the glass's ε∞, which are VASP's.", "check_against_measurements": {"summary": "This method failed its check, against 20 barriers for holes by photoemission on MoS₂ and WS₂ of one or more layers. A change of insulator was 1.31 eV off (root mean square), where 0.5 was allowed and predicting no change gives 1.28. The values were 1.0 eV off, and the worst, one each of TiO₂ and ZnO, 2.5 eV. Three changes of channel on silica were 0.95 eV off, against 0.57. Six conduction edges by internal photoemission were from 0.4 eV too low to 1.4 eV too high. These figures are from before hydrogen was tethered to the anions in the melt. The channel's gap, which the barrier for electrons subtracts, is unchecked, as are the density, the permittivity and the bonds.", "properties": {}}, "caveats": ["The barriers rest on the dipoles of the film's faces, which the potential and the assumed amount of hydrogen set, and the standard errors leave that out. The potential feels no long-range field, and nothing keeps a film unpolarised. So a stack's barriers are for the film's middle, between faces whose own can differ by 2 eV. An insulator that is grown on a sheet may meet it quite differently, and its screening of the sheet's gap isn't included.", "A stack has a gap if r²SCAN gives it over 0.3 eV at its one k-point. The others are averaged in, and the mean is unsound if they are the majority.", "By our own rule, a cell is partly crystallised if its cations' strongest Bragg peak is over half a perfect crystal's. Glassy ones have 0.15 to 0.4 of it, and some lie between.", "The hybrid's gaps of these glasses can miss those of real films by about 2 eV either way. Silica's is 9.9 eV against a measured 8.9 (Afanas'ev and Stesmans, 2000).", "The quick quench leaves defects in some films, such as molecules of water, or silicon with under four anions."], "against_photoemission": "This very pair wasn't compared. In the check's SiO₂ on multilayer MoTe₂, the insulator's conduction edge over the channel's valence edge is 0.28 eV below one group's measured value. This design may miss by another amount.", "this_stack": {"electron_barrier_ev": 1.578, "hole_barrier_ev": 4.357, "r2scan_gap_at_one_k_point_ev": 1.519}, "mean_of_all_stacks": {"electron_barrier_ev": 1.732, "hole_barrier_ev": 4.203, "percent_with_a_gap": 100.0}, "partly_crystallised": false, "strongest_bragg_peak_of_the_cations": 0.203, "closest_pair_across_without_hydrogen": {"atoms": "Te–O", "angstrom": 3.17}, "hydrogens_on_no_anion": 0, "oxygens_with_two_or_more_hydrogens": 1, "silicons_with_under_four_anions": 0, "quench_ps": 13.8, "structure_from_learned_potential": {"lattice_angstrom": [[12.271, 0.0, 0.0], [-6.135, 10.627, 0.0], [0.0, 0.0, 27.227]], "sites_fractional": [["Mo", 0.1627, 0.6463, 0.0663], ["Te", 0.8292, 0.3116, 0.0004], ["Te", 0.83, 0.3121, 0.132], ["Mo", 0.3306, 0.98, 0.0654], ["Te", 0.9966, 0.6454, 0.9997], ["Te", 0.9967, 0.6461, 0.1321], ["Mo", 0.1641, 0.1467, 0.0662], ["Te", 0.8305, 0.8132, 1.0], ["Te", 0.8303, 0.8128, 0.1315], ["Mo", 0.3312, 0.479, 0.0666], ["Te", 0.9967, 0.1464, 0.0002], ["Te", 0.9966, 0.1451, 0.1325], ["Mo", 0.4964, 0.8126, 0.0657], ["Te", 0.1617, 0.4766, 0.0028], ["Te", 0.1633, 0.4797, 0.1324], ["Mo", 0.4965, 0.3123, 0.0656], ["Te", 0.1633, 0.9799, 0.9999], ["Te", 0.1647, 0.9794, 0.1318], ["Mo", 0.6635, 0.6464, 0.0655], ["Te", 0.3303, 0.3129, 0.9996], ["Te", 0.3309, 0.3123, 0.1322], ["Mo", 0.83, 0.98, 0.0661], ["Te", 0.496, 0.6449, 1.0], ["Te", 0.4975, 0.6471, 0.1319], ["Mo", 0.6623, 0.1461, 0.0662], ["Te", 0.3291, 0.8118, 0.9997], ["Te", 0.3302, 0.8134, 0.1314], ["Mo", 0.8304, 0.4791, 0.0659], ["Te", 0.4971, 0.1467, 0.9994], ["Te", 0.4957, 0.1456, 0.1321], ["Mo", 0.9973, 0.8126, 0.0659], ["Te", 0.6635, 0.4788, 0.9993], ["Te", 0.663, 0.4799, 0.1309], ["Mo", 0.995, 0.3107, 0.067], ["Te", 0.6633, 0.9801, 0.9999], ["Te", 0.6625, 0.9796, 0.1319], ["O", 0.474, 0.6975, 0.6489], ["O", 0.9654, 0.5036, 0.5556], ["O", 0.8342, 0.363, 0.4776], ["Si", 0.0335, 0.5588, 0.3617], ["O", 0.6728, 0.9993, 0.3476], ["O", 0.8774, 0.2529, 0.5937], ["O", 0.8066, 0.8018, 0.4854], ["O", 0.3109, 0.1284, 0.5817], ["O", 0.386, 0.8738, 0.3332], ["O", 0.425, 0.6104, 0.8323], ["Si", 0.7076, 0.0479, 0.7673], ["Si", 0.2144, 0.8687, 0.5615], ["O", 0.3914, 0.4905, 0.5723], ["O", 0.7145, 0.5168, 0.5447], ["Si", 0.7921, 0.3028, 0.7986], ["O", 0.3314, 0.3253, 0.3917], ["O", 0.3913, 0.3859, 0.7691], ["O", 0.5507, 0.5166, 0.3665], ["Zr", 0.6181, 0.6746, 0.6731], ["O", 0.9174, 0.1247, 0.345], ["O", 0.1257, 0.4397, 0.5993], ["Si", 0.0853, 0.1827, 0.6818], ["O", 0.9984, 0.4304, 0.8965], ["O", 0.0247, 0.4325, 0.3875], ["O", 0.5018, 0.112, 0.2966], ["O", 0.799, 0.057, 0.5392], ["Zr", 0.3127, 0.5057, 0.6332], ["O", 0.1706, 0.7401, 0.5291], ["Zr", 0.0428, 0.2464, 0.5768], ["O", 0.4327, 0.4763, 0.6786], ["Si", 0.2934, 0.5118, 0.8563], ["O", 0.2725, 0.7757, 0.6733], ["O", 0.4932, 0.2304, 0.7965], ["Zr", 0.6956, 0.5909, 0.4854], ["O", 0.1397, 0.6315, 0.7497], ["O", 0.6701, 0.4636, 0.818], ["Si", 0.7161, 0.475, 0.761], ["Zr", 0.1716, 0.553, 0.5357], ["O", 0.7752, 0.4382, 0.6286], ["O", 0.8134, 0.1857, 0.7894], ["Zr", 0.6621, 0.27, 0.2929], ["O", 0.0898, 0.8105, 0.7102], ["O", 0.0904, 0.1193, 0.5555], ["O", 0.4943, 0.3092, 0.8803], ["O", 0.1081, 0.6845, 0.396], ["O", 0.2371, 0.5405, 0.6994], ["O", 0.7763, 0.0232, 0.7215], ["Si", 0.4043, 0.052, 0.4402], ["Zr", 0.1102, 0.764, 0.457], ["Si", 0.438, 0.5561, 0.5192], ["O", 0.3645, 0.9314, 0.5737], ["O", 0.0661, 0.6418, 0.8416], ["O", 0.356, 0.9124, 0.2398], ["Si", 0.7967, 0.0, 0.665], ["Zr", 0.6868, 0.8758, 0.5101], ["O", 0.0627, 0.5412, 0.4737], ["O", 0.0398, 0.6162, 0.6509], ["O", 0.1172, 0.0789, 0.7002], ["O", 0.693, 0.3104, 0.2213], ["O", 0.9463, 0.1066, 0.6516], ["O", 0.4888, 0.0786, 0.6573], ["Zr", 0.1588, 0.9987, 0.7554], ["O", 0.4308, 0.7152, 0.3784], ["Zr", 0.3513, 0.2839, 0.8293], ["O", 0.2663, 0.0048, 0.3072], ["Zr", 0.5282, 0.8956, 0.3888], ["Si", 0.747, 0.1202, 0.5795], ["O", 0.3271, 0.5773, 0.4983], ["O", 0.8917, 0.5357, 0.3529], ["O", 0.8833, 0.9398, 0.4039], ["O", 0.2148, 0.1242, 0.8097], ["Si", 0.1297, 0.7621, 0.6619], ["O", 0.3589, 0.1278, 0.403], ["O", 0.1651, 0.9473, 0.5277], ["O", 0.7949, 0.2308, 0.3104], ["O", 0.1436, 0.8442, 0.614], ["O", 0.6171, 0.8936, 0.4512], ["O", 0.4039, 0.3252, 0.3068], ["O", 0.2702, 0.1876, 0.4926], ["Zr", 0.9333, 0.4408, 0.6278], ["O", 0.6476, 0.4283, 0.3], ["Si", 0.8772, 0.8194, 0.4315], ["O", 0.3855, 0.707, 0.2529], ["O", 0.7048, 0.2826, 0.847], ["Zr", 0.2761, 0.1462, 0.3435], ["Zr", 0.023, 0.7016, 0.7761], ["O", 0.4859, 0.1762, 0.4778], ["Zr", 0.4808, 0.1465, 0.5941], ["O", 0.1051, 0.0903, 0.3607], ["O", 0.7082, 0.0336, 0.6301], ["O", 0.9493, 0.3769, 0.6951], ["Si", 0.0495, 0.5055, 0.8454], ["Si", 0.4087, 0.4343, 0.3488], ["Si", 0.5921, 0.3181, 0.8392], ["O", 0.2802, 0.3784, 0.8672], ["O", 0.1699, 0.2851, 0.6389], ["O", 0.8498, 0.5976, 0.754], ["O", 0.78, 0.6758, 0.4105], ["O", 0.4288, 0.2536, 0.7003], ["Si", 0.2053, 0.0968, 0.5409], ["O", 0.0708, 0.3476, 0.5129], ["Si", 0.9835, 0.084, 0.3869], ["O", 0.4173, 0.841, 0.8442], ["O", 0.7536, 0.8542, 0.6563], ["Zr", 0.7121, 0.4999, 0.3675], ["O", 0.3341, 0.4969, 0.3258], ["O", 0.2971, 0.9134, 0.4511], ["Zr", 0.0761, 0.4168, 0.7414], ["O", 0.3965, 0.7566, 0.7465], ["O", 0.6615, 0.3059, 0.3723], ["Zr", 0.4774, 0.1278, 0.7278], ["O", 0.6341, 0.1417, 0.5628], ["O", 0.7983, 0.1975, 0.409], ["O", 0.5492, 0.3303, 0.5968], ["O", 0.1332, 0.5905, 0.317], ["Si", 0.3776, 0.9716, 0.2947], ["O", 0.4741, 0.4663, 0.4852], ["O", 0.6149, 0.4764, 0.7237], ["O", 0.0884, 0.2667, 0.7288], ["O", 0.7329, 0.3481, 0.754], ["O", 0.6618, 0.9328, 0.8056], ["Zr", 0.4132, 0.2989, 0.4536], ["Zr", 0.9817, 0.3235, 0.4443], ["Si", 0.7948, 0.1388, 0.352], ["Zr", 0.3171, 0.6542, 0.3211], ["O", 0.5301, 0.0581, 0.4176], ["Si", 0.6737, 0.4659, 0.6014], ["O", 0.6662, 0.5786, 0.6286], ["Zr", 0.4396, 0.8264, 0.6096], ["Si", 0.2676, 0.6821, 0.7176], ["O", 0.6396, 0.4196, 0.4436], ["O", 0.5551, 0.854, 0.5586], ["O", 0.02, 0.1865, 0.4303], ["O", 0.044, 0.8582, 0.7992], ["O", 0.5905, 0.0654, 0.7534], ["O", 0.0198, 0.8499, 0.4359], ["Si", 0.4589, 0.3903, 0.7174], ["O", 0.902, 0.6169, 0.4811], ["O", 0.2749, 0.5834, 0.9043], ["O", 0.9425, 0.4174, 0.8028], ["O", 0.1666, 0.4874, 0.8223], ["O", 0.3151, 0.9938, 0.7483], ["Zr", 0.526, 0.7574, 0.7892], ["O", 0.3005, 0.6611, 0.5903], ["Zr", 0.6684, 0.2531, 0.4382], ["Si", 0.9267, 0.5069, 0.4995], ["O", 0.586, 0.6722, 0.5177], ["O", 0.6107, 0.7031, 0.7445], ["H", 0.7046, 0.392, 0.2135], ["H", 0.371, 0.8413, 0.2383], ["H", 0.4972, 0.3615, 0.2972], ["H", 0.4495, 0.6941, 0.2384], ["H", 0.3332, 0.8136, 0.8324], ["H", 0.0598, 0.4538, 0.9225], ["H", 0.4644, 0.9296, 0.8361], ["H", 0.3297, 0.6734, 0.903]]}, "structure_after_r2scan": {"lattice_angstrom": [[12.271, 0.0, 0.0], [-6.135, 10.627, 0.0], [0.0, 0.0, 27.227]], "sites_fractional": [["Mo", 0.144, 0.6091, 0.0654], ["Te", 0.8107, 0.272, 0.9989], ["Te", 0.8121, 0.2729, 0.1317], ["Mo", 0.314, 0.9419, 0.065], ["Te", 0.9787, 0.6075, 0.9985], ["Te", 0.9782, 0.6069, 0.1321], ["Mo", 0.1446, 0.1093, 0.0652], ["Te", 0.8125, 0.7748, 0.9984], ["Te", 0.8119, 0.7738, 0.1316], ["Mo", 0.3152, 0.4403, 0.0652], ["Te", 0.9778, 0.1062, 0.9986], ["Te", 0.9781, 0.1055, 0.1323], ["Mo", 0.4762, 0.7711, 0.0652], ["Te", 0.1425, 0.437, 0.0023], ["Te", 0.1449, 0.4395, 0.1305], ["Mo", 0.4756, 0.2706, 0.0644], ["Te", 0.1446, 0.9408, 0.9998], ["Te", 0.1451, 0.9405, 0.1305], ["Mo", 0.6454, 0.6112, 0.0646], ["Te", 0.3112, 0.2733, 0.9982], ["Te", 0.3124, 0.2734, 0.1314], ["Mo", 0.8141, 0.9403, 0.0653], ["Te", 0.4786, 0.6072, 0.9983], ["Te", 0.4787, 0.6074, 0.1316], ["Mo", 0.6436, 0.1092, 0.0655], ["Te", 0.3115, 0.7746, 0.9995], ["Te", 0.3113, 0.7744, 0.1313], ["Mo", 0.8156, 0.4405, 0.065], ["Te", 0.4785, 0.1071, 0.9979], ["Te", 0.4768, 0.1071, 0.1317], ["Mo", 0.9762, 0.7713, 0.0652], ["Te", 0.6463, 0.4411, 0.9995], ["Te", 0.6451, 0.442, 0.1283], ["Mo", 0.9742, 0.2681, 0.0658], ["Te", 0.6449, 0.9406, 0.0003], ["Te", 0.6445, 0.9405, 0.1306], ["O", 0.4784, 0.711, 0.6495], ["O", 0.9709, 0.5137, 0.5552], ["O", 0.8428, 0.3724, 0.4775], ["Si", 0.0433, 0.5658, 0.3623], ["O", 0.6738, 0.998, 0.352], ["O", 0.8838, 0.268, 0.5941], ["O", 0.8135, 0.8119, 0.4849], ["O", 0.3176, 0.1435, 0.5824], ["O", 0.3899, 0.8815, 0.338], ["O", 0.4251, 0.6182, 0.8314], ["Si", 0.7155, 0.0598, 0.7656], ["Si", 0.2203, 0.8831, 0.561], ["O", 0.3954, 0.5029, 0.5714], ["O", 0.7191, 0.5275, 0.5451], ["Si", 0.7976, 0.3148, 0.7963], ["O", 0.3379, 0.3302, 0.3912], ["O", 0.3962, 0.3935, 0.7668], ["O", 0.5556, 0.5172, 0.3651], ["Zr", 0.6232, 0.6885, 0.6729], ["O", 0.9191, 0.1319, 0.3453], ["O", 0.1317, 0.4541, 0.5992], ["Si", 0.092, 0.1957, 0.6812], ["O", 0.993, 0.4294, 0.8937], ["O", 0.0365, 0.4408, 0.3888], ["O", 0.4667, 0.1267, 0.31], ["O", 0.8097, 0.0715, 0.5411], ["Zr", 0.3185, 0.519, 0.6326], ["O", 0.173, 0.7523, 0.53], ["Zr", 0.0484, 0.26, 0.5768], ["O", 0.4371, 0.4869, 0.6771], ["Si", 0.2932, 0.5194, 0.8554], ["O", 0.2804, 0.7897, 0.6737], ["O", 0.499, 0.2375, 0.7933], ["Zr", 0.6998, 0.5996, 0.4852], ["O", 0.1475, 0.6457, 0.7497], ["O", 0.6711, 0.4715, 0.8151], ["Si", 0.7208, 0.4856, 0.7588], ["Zr", 0.1781, 0.5688, 0.536], ["O", 0.7842, 0.4556, 0.6296], ["O", 0.8199, 0.1983, 0.7873], ["Zr", 0.6482, 0.2661, 0.2957], ["O", 0.0943, 0.8211, 0.7099], ["O", 0.0965, 0.1335, 0.5558], ["O", 0.4963, 0.3157, 0.8771], ["O", 0.1236, 0.6947, 0.3946], ["O", 0.2443, 0.5546, 0.6991], ["O", 0.7871, 0.0328, 0.7215], ["Si", 0.4086, 0.0591, 0.4423], ["Zr", 0.1162, 0.7685, 0.456], ["Si", 0.4431, 0.5684, 0.5181], ["O", 0.3711, 0.9445, 0.5713], ["O", 0.0678, 0.6498, 0.8416], ["O", 0.3739, 0.9351, 0.245], ["Si", 0.8043, 0.013, 0.6643], ["Zr", 0.6969, 0.8866, 0.5128], ["O", 0.0701, 0.5603, 0.4737], ["O", 0.0498, 0.6306, 0.6498], ["O", 0.1234, 0.0911, 0.6989], ["O", 0.6561, 0.2757, 0.2242], ["O", 0.9533, 0.1199, 0.6506], ["O", 0.4913, 0.081, 0.6546], ["Zr", 0.164, 0.0083, 0.7542], ["O", 0.4319, 0.7192, 0.3827], ["Zr", 0.3548, 0.2938, 0.8282], ["O", 0.2395, 0.9783, 0.3143], ["Zr", 0.5281, 0.8987, 0.3935], ["Si", 0.7546, 0.1346, 0.5801], ["O", 0.3328, 0.5919, 0.4979], ["O", 0.9003, 0.541, 0.3577], ["O", 0.8929, 0.9475, 0.4022], ["O", 0.2196, 0.1332, 0.8079], ["Si", 0.138, 0.7762, 0.6618], ["O", 0.358, 0.1314, 0.4061], ["O", 0.1725, 0.9637, 0.5279], ["O", 0.7799, 0.2246, 0.3127], ["O", 0.1537, 0.8607, 0.6144], ["O", 0.6245, 0.9057, 0.4552], ["O", 0.3986, 0.3283, 0.3048], ["O", 0.2777, 0.2042, 0.4934], ["Zr", 0.9406, 0.4549, 0.628], ["O", 0.6679, 0.4373, 0.3005], ["Si", 0.883, 0.8269, 0.4309], ["O", 0.402, 0.7248, 0.2584], ["O", 0.7095, 0.293, 0.8443], ["Zr", 0.2845, 0.1426, 0.3418], ["Zr", 0.0272, 0.711, 0.7766], ["O", 0.4887, 0.1835, 0.4801], ["Zr", 0.486, 0.1571, 0.5928], ["O", 0.1155, 0.1039, 0.3589], ["O", 0.7157, 0.0501, 0.6312], ["O", 0.9567, 0.3908, 0.6949], ["Si", 0.0508, 0.5131, 0.8454], ["Si", 0.4122, 0.4383, 0.3486], ["Si", 0.5954, 0.3259, 0.8365], ["O", 0.2799, 0.3851, 0.8642], ["O", 0.1758, 0.2992, 0.6384], ["O", 0.8538, 0.6102, 0.7528], ["O", 0.7833, 0.6837, 0.4104], ["O", 0.4347, 0.2626, 0.6974], ["Si", 0.2125, 0.1126, 0.5413], ["O", 0.0763, 0.3606, 0.5128], ["Si", 0.9916, 0.0926, 0.3852], ["O", 0.4335, 0.8533, 0.8473], ["O", 0.7598, 0.8673, 0.6542], ["Zr", 0.7202, 0.506, 0.3677], ["O", 0.3399, 0.5052, 0.3273], ["O", 0.305, 0.9181, 0.4533], ["Zr", 0.0835, 0.43, 0.7415], ["O", 0.4048, 0.7693, 0.7471], ["O", 0.6605, 0.3106, 0.3756], ["Zr", 0.4826, 0.1365, 0.7257], ["O", 0.6424, 0.1554, 0.5616], ["O", 0.8023, 0.2039, 0.4105], ["O", 0.5578, 0.3415, 0.5984], ["O", 0.1374, 0.5941, 0.316], ["Si", 0.3679, 0.9734, 0.3013], ["O", 0.4783, 0.4791, 0.4836], ["O", 0.6198, 0.4865, 0.7211], ["O", 0.0937, 0.2789, 0.7283], ["O", 0.7391, 0.3599, 0.7513], ["O", 0.6681, 0.9468, 0.8049], ["Zr", 0.4207, 0.3095, 0.4529], ["Zr", 0.9876, 0.3284, 0.4443], ["Si", 0.793, 0.1396, 0.3542], ["Zr", 0.3229, 0.6616, 0.3233], ["O", 0.5356, 0.0673, 0.4197], ["Si", 0.6801, 0.4794, 0.602], ["O", 0.6708, 0.5924, 0.628], ["Zr", 0.4464, 0.8428, 0.6107], ["Si", 0.2757, 0.6958, 0.7181], ["O", 0.6423, 0.4265, 0.4459], ["O", 0.5657, 0.8687, 0.5614], ["O", 0.0251, 0.1917, 0.4301], ["O", 0.0515, 0.8687, 0.7988], ["O", 0.6001, 0.0768, 0.7483], ["O", 0.025, 0.8539, 0.4355], ["Si", 0.4639, 0.3992, 0.7151], ["O", 0.9021, 0.6236, 0.4805], ["O", 0.266, 0.5834, 0.9032], ["O", 0.9468, 0.4307, 0.8005], ["O", 0.1674, 0.4956, 0.8207], ["O", 0.3206, 0.0033, 0.7465], ["Zr", 0.5323, 0.769, 0.7908], ["O", 0.3069, 0.6766, 0.5901], ["Zr", 0.673, 0.26, 0.4408], ["Si", 0.9313, 0.5169, 0.4992], ["O", 0.5916, 0.6834, 0.5182], ["O", 0.6158, 0.7165, 0.7441], ["H", 0.6661, 0.3473, 0.2057], ["H", 0.3861, 0.8625, 0.2417], ["H", 0.4798, 0.3586, 0.2885], ["H", 0.447, 0.7006, 0.2361], ["H", 0.3508, 0.8376, 0.8382], ["H", 0.0473, 0.4433, 0.9217], ["H", 0.4865, 0.9437, 0.8466], ["H", 0.3278, 0.6696, 0.9105]]}, "definitions": "The barrier for holes is the channel's valence edge less the insulator's, and that for electrons is the insulator's conduction edge less the channel's. By our own rule, the glass's valence edge passes over one filled level for every 20 anions, which in oxides usually puts it 0.2 to 0.7 eV under the highest, and with nitrogen can put it further. Its conduction edge passes over up to as many empty levels that are spread over fewer than ten atoms.", "run_times": ["r²SCAN and HSE06 on the channel in our DFT code, 2 runs (3 to 12 atoms): 17 to 235 s each on 16 vCPUs (AMD EPYC, Intel Xeon).", "melt, quench and vibrations of the glass with PET-MAD, 6 runs (108 atoms): 3,154 to 3,234 s each on 4 vCPUs (AMD EPYC).", "r²SCAN relaxation of the glass in our DFT code, 6 runs (108 atoms): 109 to 678 s each on 16 vCPUs (AMD EPYC, Intel Xeon).", "levels of the glass in our DFT code, once with HSE06 and twice with dielectric-dependent PBE0, 6 runs (108 atoms): 219 to 726 s each on 16 vCPUs (AMD EPYC, Intel Xeon).", "melt and quench of the film with PET-MAD, 16 runs (156 atoms): 1,976 to 2,989 s each on 4 vCPUs (AMD EPYC).", "relaxation of the sheet on the film with PET-MAD and D3, 16 runs (192 atoms): 530 to 849 s each on 4 vCPUs (AMD EPYC).", "r²SCAN+rVV10 relaxation of the stack in our DFT code, 16 runs (192 atoms): 101 to 195 s each on 16 vCPUs (AMD EPYC, Intel Xeon)."]}